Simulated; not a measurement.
{"material": "PdSn₃ on GaN(0001)", "family": "contacts to nitride semiconductors", "design": {"semiconductor": "GaN", "face": "(0001)", "contact": "PdSn3"}, "name": "PdSn₃ on GaN(0001)", "semiconductor": "GaN", "semiconductor_face": "(0001)", "contact": "PdSn3", "contact_structure": "relaxed from COD 1536193", "contact_space_group": "Cmce", "spin": "none, so any magnetic order is left out", "terminating_element": null, "segregated_element": null, "method": "Periodic cells of alternating semiconductor and contact, each with two interfaces and its own orientation of the contact, which takes the strain. The learned potential PET-MAD chose each cell's endings and arrangement. Our DFT code then relaxed all but the semiconductor's middle in r²SCAN (PAW, 480 eV). A barrier joins r²SCAN's Fermi level to the bulk's HSE06 band edges through the electrostatic potential in that middle, with spin–orbit coupling in the valence edge. It is the named face's, and the interface energy is the mean of that face's and the opposite one's. The interface energy is against the bulk semiconductor and the strained contact, whose strain energy is the learned potential's, at the chemical potentials given, which are in the middle of any range that is left free, and against the pure element for any added atoms. That with no reservoir has each cell at the potentials that favour it least, of those that the two crystals allow. A relaxation has settled once its forces are under 0.12 eV/Å and the next step promises under 0.03 eV, or once they are under 0.35 eV/Å and two steps have gained under 0.03 eV.", "check_against_measurements": {"summary": "This method failed its comparison with measurements on such contacts. Against published electron barriers of 13 contacts on GaN and AlN, it was 1.16 eV off (root mean square), though studies of n-type and p-type layers differ by more than that among themselves. Within one study, the difference between two contacts was 1.00 eV off, which is worse than the 0.42 eV of predicting none. AlGaN₂, BN, most compounds and interface energies are unchecked. That comparison came before the search was made to favour stoichiometric faces, and a rerun of most of its cases was still worse than predicting none. The calculated gaps of GaN and AlN are 3.15 and 5.61 eV, against a measured 3.43 (Liu et al., MRS Proceedings) and 6.02 (Physical Review B 82, 075208, 2010). So these values are this method's, and aren't known to be a real contact's.", "properties": {}}, "notes": ["with one cell, the barrier is that of the arrangement found, and another search could give a different one", "on this polar face the barrier is rough, as the potential's slope in the semiconductor's middle is followed in a straight line to the face", "every interface is clean and at 0 K; the search lets the outer 3 to 4 Å of each crystal mix, which for a reactive metal can take up most or all of the contact, as that may be only 11 Å thick", "the search is short and can miss the lowest arrangement, and the barriers have no image lowering or band bending", "the k-mesh is shifted to leave out the zone's centre, so states at a band's very edge aren't sampled; a negative barrier means that the Fermi level lies in the band, and its size is rough", "VASP supplied the band edges' small steps from the k-mesh to the true extrema, and the spin–orbit shift", "in choosing the cells, any more or less N than a stoichiometric face has was priced at whichever end of the semiconductor's range of chemical potentials favours it least", "the search could add or remove outer atoms, so the element that meets the contact needn't be the one that usually ends this face"], "electron_barrier_eV": 0.95, "hole_barrier_eV": 2.21, "hse06_band_gap_eV": 3.15, "interface_energy_J_per_m2": 1.33, "interface_energy_with_no_reservoir_J_per_m2": 1.33, "values_are": "means over the cells", "cells_without_a_result": 0, "barrier_standard_error_eV": 0.27, "barrier_standard_error_is": "from the 0.27 eV by which such a contact's cells usually scatter", "chemical_potentials_against_the_elements_eV": {"Ga": -0.65, "N": -0.65, "Pd": -0.6, "Sn": -0.2}, "cells": [{"contact_face": "(201)", "contact_strains_percent": [1.7, -1.6], "area_angstrom2": 70.4, "formula": "Ga72N72Pd13Sn39", "electron_barrier_eV": 0.95, "hole_barrier_eV": 2.21, "interface_energy_J_per_m2": 1.33, "rough_electron_barrier_at_the_opposite_face_eV": 1.28, "k_mesh": [4, 2, 1], "largest_force_eV_per_angstrom": 0.076, "relaxation_settled": true, "thickest_mixed_layer_angstrom": 0.0, "contact_atoms": 52, "contact_atoms_over_3.6_angstrom_from_the_semiconductors": 37, "structure_from_the_learned_potential": {"lattice_angstrom": [[-6.377, 0.0, 0.0], [3.188, -11.045, 0.0], [1.693, -0.227, 41.15]], "species": ["Sn", "Sn", "Pd", "Sn", "Sn", "Sn", "Sn", "Pd", "Sn", "Sn", "Sn", "N", "N", "N", "N", "N", "N", "N", "N", "Ga", "Ga", "Ga", "Ga", "Ga", "Ga", "Ga", "Ga", "N", "N", "N", "N", "N", "N", "N", "N", "Ga", "Ga", "Ga", "Ga", "Ga", "Ga", "Ga", "Ga", "N", "N", "N", "N", "N", "N", "N", "N", "Ga", "Ga", "Ga", "Ga", "Ga", "Ga", "Ga", "Ga", "N", "N", "N", "N", "N", "N", "N", "N", "Ga", "Ga", "Ga", "Ga", "Ga", "Ga", "Ga", "Ga", "N", "N", "N", "N", "N", "N", "N", "N", "Ga", "Ga", "Ga", "Ga", "Ga", "Ga", "Ga", "Ga", "N", "N", "N", "N", "N", "N", "N", "N", "Ga", "Ga", "Ga", "Ga", "Ga", "Ga", "Ga", "Ga", "N", "N", "N", "N", "N", "N", "N", "N", "Ga", "Ga", "Ga", "Ga", "Ga", "Ga", "Ga", "Ga", "N", "N", "N", "N", "N", "N", "N", "N", "Ga", "Ga", "Ga", "Ga", "Ga", "Ga", "Ga", "Ga", "N", "N", "N", "N", "N", "N", "Ga", "N", "N", "Ga", "Ga", "Ga", "Ga", "Ga", "Ga", "Ga", "Pd", "Sn", "Sn", "Sn", "Pd", "Sn", "Sn", "Sn", "Pd", "Sn", "Sn", "Sn", "Sn", "Pd", "Pd", "Sn", "Sn", "Sn", "Sn", "Sn", "Sn", "Pd", "Pd", "Sn", "Sn", "Sn", "Sn", "Sn", "Sn", "Pd", "Pd", "Sn", "Sn", "Sn", "Sn", "Sn", "Sn", "Pd", "Pd", "Sn", "Sn"], "cartesian_positions_angstrom": [[0.733, -7.007, -15.483], [0.008, -11.096, -15.498], [-4.803, -4.561, -14.492], [-4.616, -2.409, -12.929], [-0.042, -0.022, -12.863], [-1.617, -2.609, -12.87], [-3.108, -5.748, -12.886], [0.051, -10.994, -12.851], [1.541, -8.51, -12.852], [-1.536, -8.488, -12.861], [-0.215, -5.477, -12.815], [-4.768, -2.745, -10.742], [-3.189, -5.535, -10.722], [-1.585, -2.746, -10.685], [0.004, -0.003, -10.678], [-1.593, -8.295, -10.681], [1.59, -8.294, -10.676], [0.009, -11.04, -10.657], [-0.001, -5.514, -10.68], [-3.185, -3.675, -10.084], [0.02, -3.649, -10.069], [-4.758, -0.904, -10.051], [-1.605, -0.9, -10.038], [1.596, -6.454, -10.06], [-3.187, -9.214, -10.031], [-0.001, -9.231, -10.026], [-1.597, -6.458, -10.037], [-3.186, -3.684, -8.129], [0.009, -3.678, -8.12], [-4.782, -0.922, -8.098], [1.596, -6.442, -8.115], [-1.589, -0.92, -8.089], [-1.594, -6.442, -8.103], [-3.187, -9.204, -8.09], [-0.0, -9.199, -8.081], [-1.591, -2.762, -7.468], [-4.776, -2.759, -7.462], [-3.187, -0.001, -7.452], [0.004, -5.516, -7.465], [0.004, -0.004, -7.45], [-3.19, -5.517, -7.462], [1.594, -8.281, -7.451], [-1.593, -8.283, -7.446], [-1.594, -8.281, -5.504], [-3.188, -5.521, -5.516], [-4.78, -2.763, -5.515], [1.596, -8.281, -5.507], [0.002, -5.521, -5.518], [-1.593, -2.765, -5.518], [0.001, -11.045, -5.505], [0.002, 0.0, -5.505], [-3.188, -9.204, -4.864], [1.595, -6.44, -4.867], [0.002, -3.68, -4.869], [0.002, -9.204, -4.865], [-1.593, -6.44, -4.867], [-3.186, -3.681, -4.868], [-4.781, -0.921, -4.866], [-1.593, -0.922, -4.868], [-3.188, -9.204, -2.917], [1.594, -6.443, -2.917], [0.0, -3.682, -2.917], [0.0, -9.204, -2.917], [-1.594, -6.443, -2.917], [-3.188, -3.682, -2.917], [-4.783, -0.92, -2.917], [-1.594, -0.92, -2.917], [-1.594, -8.284, -2.277], [-3.188, -5.522, -2.277], [-4.783, -2.761, -2.277], [1.594, -8.284, -2.277], [0.0, -5.522, -2.277], [-1.594, -2.761, -2.277], [0.0, -11.045, -2.277], [0.0, 0.0, -2.277], [-1.594, -8.284, -0.32], [-3.188, -5.522, -0.32], [-4.783, -2.761, -0.32], [1.594, -8.284, -0.32], [0.0, -5.522, -0.32], [-1.594, -2.761, -0.32], [0.0, -11.045, -0.32], [0.0, 0.0, -0.32], [-3.188, -9.204, 0.32], [1.594, -6.443, 0.32], [0.0, -3.682, 0.32], [0.0, -9.204, 0.32], [-1.594, -6.443, 0.32], [-3.188, -3.682, 0.32], [-4.783, -0.92, 0.32], [-1.594, -0.92, 0.32], [-3.188, -9.204, 2.277], [1.594, -6.443, 2.277], [0.0, -3.682, 2.277], [0.0, -9.204, 2.277], [-1.594, -6.443, 2.277], [-3.188, -3.682, 2.277], [-4.783, -0.92, 2.277], [-1.594, -0.92, 2.277], [-1.594, -8.284, 2.917], [-3.188, -5.522, 2.917], [-4.783, -2.761, 2.917], [1.594, -8.284, 2.917], [0.0, -5.522, 2.917], [-1.594, -2.761, 2.917], [0.0, -11.045, 2.917], [0.0, 0.0, 2.917], [-1.598, -8.284, 4.878], [-3.194, -5.518, 4.874], [-4.787, -2.762, 4.885], [1.592, -8.282, 4.874], [0.001, -5.52, 4.882], [-1.591, -2.764, 4.883], [-0.001, -11.052, 4.882], [-0.001, -0.002, 4.876], [-3.195, -9.208, 5.495], [1.596, -6.442, 5.5], [-0.0, -3.681, 5.518], [0.001, -9.206, 5.491], [-1.6, -6.436, 5.489], [-3.188, -3.68, 5.502], [-4.789, -0.921, 5.508], [-1.59, -0.924, 5.504], [-3.185, -3.675, 7.468], [-3.203, -9.212, 7.458], [1.6, -6.442, 7.468], [-1.61, -6.431, 7.447], [0.001, -9.208, 7.454], [-1.585, -0.927, 7.473], [-4.795, -0.921, 7.482], [0.0, -3.682, 7.512], [-1.607, -8.277, 8.029], [1.592, -8.282, 8.081], [0.003, -11.056, 8.06], [-0.006, -5.55, 8.066], [3.18, -11.035, 8.117], [-4.76, -2.758, 8.097], [-1.612, -2.755, 8.109], [-3.192, -5.505, 8.11], [-1.605, -8.269, 9.961], [1.564, -8.284, 10.07], [-3.185, -0.041, 10.017], [-3.198, -5.494, 10.065], [3.172, -11.005, 10.108], [-0.012, -5.555, 10.057], [0.006, -3.7, 10.443], [-1.602, -2.757, 10.117], [-4.755, -2.77, 10.099], [-0.038, -9.227, 10.561], [-1.645, -6.476, 10.683], [-4.794, -0.899, 10.699], [-3.183, -9.142, 10.744], [-1.598, -0.902, 10.773], [1.617, -6.445, 10.733], [-3.173, -3.699, 10.93], [-3.045, -7.916, 13.021], [-1.067, -9.789, 12.988], [-1.403, -5.69, 13.342], [-5.175, -1.729, 13.378], [-3.138, -3.572, 13.53], [-1.803, -1.145, 13.56], [1.543, -5.727, 13.386], [1.228, -8.663, 14.563], [-3.023, -10.409, 14.713], [-1.933, -7.872, 15.543], [-1.485, -3.821, 15.769], [-0.633, -11.135, 16.025], [-4.535, -3.943, 15.947], [0.307, -1.742, 16.318], [0.208, -8.444, 17.165], [-4.12, -6.601, 17.25], [2.402, -10.289, 17.215], [-0.89, -5.913, 17.966], [-1.723, -2.114, 18.272], [-1.891, -9.025, 18.92], [-4.928, -1.66, 18.826], [0.296, -10.764, 19.014], [-2.942, -6.447, 19.797], [1.352, -4.535, 19.73], [1.302, -8.29, 19.842], [-1.832, -3.996, 20.618], [2.442, -11.301, 20.769], [-0.764, -6.978, 21.484], [-0.792, -10.693, 21.63], [-2.893, -8.828, 21.579], [0.292, -4.451, 22.316], [-4.035, -2.582, 22.341], [-3.868, -6.184, 22.456], [-0.789, -2.04, 23.223], [1.418, -9.336, 23.416], [-1.785, -5.044, 24.335], [-1.7, -8.694, 24.164], [0.325, -6.824, 24.0], [-2.94, -2.524, 24.807], [-4.821, -0.571, 25.042], [1.117, -4.061, 25.108]]}, "structure_relaxed_in_r2scan": {"lattice_angstrom": [[-6.377, 0.0, 0.0], [3.188, -11.045, 0.0], [1.599, -0.294, 41.134]], "species": ["Sn", "Sn", "Pd", "Sn", "Sn", "Sn", "Sn", "Pd", "Sn", "Sn", "Sn", "N", "N", "N", "N", "N", "N", "N", "N", "Ga", "Ga", "Ga", "Ga", "Ga", "Ga", "Ga", "Ga", "N", "N", "N", "N", "N", "N", "N", "N", "Ga", "Ga", "Ga", "Ga", "Ga", "Ga", "Ga", "Ga", "N", "N", "N", "N", "N", "N", "N", "N", "Ga", "Ga", "Ga", "Ga", "Ga", "Ga", "Ga", "Ga", "N", "N", "N", "N", "N", "N", "N", "N", "Ga", "Ga", "Ga", "Ga", "Ga", "Ga", "Ga", "Ga", "N", "N", "N", "N", "N", "N", "N", "N", "Ga", "Ga", "Ga", "Ga", "Ga", "Ga", "Ga", "Ga", "N", "N", "N", "N", "N", "N", "N", "N", "Ga", "Ga", "Ga", "Ga", "Ga", "Ga", "Ga", "Ga", "N", "N", "N", "N", "N", "N", "N", "N", "Ga", "Ga", "Ga", "Ga", "Ga", "Ga", "Ga", "Ga", "N", "N", "N", "N", "N", "N", "N", "N", "Ga", "Ga", "Ga", "Ga", "Ga", "Ga", "Ga", "Ga", "N", "N", "N", "N", "N", "N", "Ga", "N", "N", "Ga", "Ga", "Ga", "Ga", "Ga", "Ga", "Ga", "Pd", "Sn", "Sn", "Sn", "Pd", "Sn", "Sn", "Sn", "Pd", "Sn", "Sn", "Sn", "Sn", "Pd", "Pd", "Sn", "Sn", "Sn", "Sn", "Sn", "Sn", "Pd", "Pd", "Sn", "Sn", "Sn", "Sn", "Sn", "Sn", "Pd", "Pd", "Sn", "Sn", "Sn", "Sn", "Sn", "Sn", "Pd", "Pd", "Sn", "Sn"], "cartesian_positions_angstrom": [[0.864, -6.991, -15.539], [0.06, -11.042, -15.447], [-4.782, -4.517, -14.502], [-4.593, -2.373, -12.932], [-0.1, -0.047, -12.885], [-1.649, -2.609, -12.875], [-3.1, -5.745, -12.904], [0.086, -10.969, -12.818], [1.506, -8.5, -12.855], [-1.556, -8.531, -12.875], [-0.205, -5.51, -12.842], [-4.767, -2.738, -10.731], [-3.193, -5.533, -10.718], [-1.59, -2.746, -10.674], [-0.008, -0.006, -10.668], [-1.6, -8.3, -10.675], [1.58, -8.296, -10.666], [0.001, -11.035, -10.624], [-0.004, -5.514, -10.684], [-3.189, -3.676, -10.088], [0.017, -3.65, -10.084], [-4.77, -0.902, -10.054], [-1.613, -0.904, -10.036], [1.592, -6.45, -10.072], [-3.195, -9.217, -10.038], [-0.011, -9.225, -10.024], [-1.603, -6.458, -10.05], [-3.19, -3.686, -8.119], [0.006, -3.681, -8.117], [-4.787, -0.923, -8.085], [1.593, -6.445, -8.11], [-1.594, -0.922, -8.073], [-1.597, -6.444, -8.1], [-3.192, -9.206, -8.082], [-0.005, -9.2, -8.066], [-1.593, -2.766, -7.475], [-4.78, -2.763, -7.47], [-3.191, -0.003, -7.456], [0.001, -5.519, -7.476], [-0.001, -0.006, -7.453], [-3.193, -5.52, -7.472], [1.591, -8.282, -7.457], [-1.599, -8.284, -7.453], [-1.597, -8.28, -5.499], [-3.19, -5.521, -5.513], [-4.782, -2.763, -5.51], [1.594, -8.28, -5.501], [-0.0, -5.521, -5.515], [-1.594, -2.765, -5.512], [-0.001, -11.045, -5.498], [0.0, 0.002, -5.498], [-3.19, -9.203, -4.87], [1.593, -6.44, -4.874], [0.0, -3.681, -4.876], [-0.001, -9.203, -4.872], [-1.595, -6.439, -4.874], [-3.188, -3.681, -4.875], [-4.783, -0.921, -4.872], [-1.595, -0.922, -4.875], [-3.188, -9.204, -2.917], [1.594, -6.443, -2.917], [0.0, -3.682, -2.917], [0.0, -9.204, -2.917], [-1.594, -6.443, -2.917], [-3.188, -3.682, -2.917], [-4.783, -0.92, -2.917], [-1.594, -0.92, -2.917], [-1.594, -8.284, -2.277], [-3.188, -5.522, -2.277], [-4.783, -2.761, -2.277], [1.594, -8.284, -2.277], [0.0, -5.522, -2.277], [-1.594, -2.761, -2.277], [0.0, -11.045, -2.277], [0.0, 0.0, -2.277], [-1.594, -8.284, -0.32], [-3.188, -5.522, -0.32], [-4.783, -2.761, -0.32], [1.594, -8.284, -0.32], [0.0, -5.522, -0.32], [-1.594, -2.761, -0.32], [0.0, -11.045, -0.32], [0.0, 0.0, -0.32], [-3.188, -9.204, 0.32], [1.594, -6.443, 0.32], [0.0, -3.682, 0.32], [0.0, -9.204, 0.32], [-1.594, -6.443, 0.32], [-3.188, -3.682, 0.32], [-4.783, -0.92, 0.32], [-1.594, -0.92, 0.32], [-3.188, -9.204, 2.277], [1.594, -6.443, 2.277], [0.0, -3.682, 2.277], [0.0, -9.204, 2.277], [-1.594, -6.443, 2.277], [-3.188, -3.682, 2.277], [-4.783, -0.92, 2.277], [-1.594, -0.92, 2.277], [-1.594, -8.284, 2.917], [-3.188, -5.522, 2.917], [-4.783, -2.761, 2.917], [1.594, -8.284, 2.917], [0.0, -5.522, 2.917], [-1.594, -2.761, 2.917], [0.0, -11.045, 2.917], [0.0, 0.0, 2.917], [-1.594, -8.282, 4.87], [-3.187, -5.516, 4.865], [-4.779, -2.758, 4.875], [1.597, -8.28, 4.866], [0.007, -5.515, 4.873], [-1.586, -2.76, 4.872], [0.003, -11.047, 4.874], [0.002, 0.002, 4.869], [-3.191, -9.205, 5.507], [1.602, -6.442, 5.506], [0.006, -3.675, 5.521], [0.005, -9.203, 5.503], [-1.593, -6.435, 5.495], [-3.181, -3.676, 5.505], [-4.785, -0.917, 5.514], [-1.586, -0.92, 5.512], [-3.172, -3.674, 7.455], [-3.194, -9.207, 7.459], [1.611, -6.445, 7.459], [-1.593, -6.43, 7.438], [0.007, -9.206, 7.452], [-1.579, -0.923, 7.467], [-4.789, -0.916, 7.472], [0.012, -3.672, 7.49], [-1.597, -8.273, 8.058], [1.597, -8.282, 8.109], [0.008, -11.054, 8.084], [0.009, -5.539, 8.074], [3.187, -11.033, 8.138], [-4.744, -2.755, 8.108], [-1.601, -2.752, 8.124], [-3.178, -5.507, 8.113], [-1.593, -8.254, 9.984], [1.575, -8.279, 10.08], [-3.181, -0.032, 10.02], [-3.174, -5.497, 10.046], [3.179, -11.006, 10.11], [0.015, -5.526, 10.034], [0.03, -3.672, 10.479], [-1.591, -2.754, 10.109], [-4.722, -2.766, 10.08], [-0.029, -9.222, 10.621], [-1.606, -6.442, 10.697], [-4.788, -0.906, 10.74], [-3.172, -9.142, 10.779], [-1.597, -0.9, 10.792], [1.632, -6.426, 10.757], [-3.154, -3.716, 10.938], [-3.059, -7.992, 13.068], [-1.042, -9.829, 13.021], [-1.399, -5.792, 13.324], [-5.22, -1.764, 13.352], [-3.108, -3.601, 13.536], [-1.876, -1.121, 13.56], [1.583, -5.757, 13.358], [1.191, -8.585, 14.637], [-3.103, -10.461, 14.649], [-1.984, -7.902, 15.58], [-1.33, -3.913, 15.683], [-0.667, -11.122, 16.005], [-4.431, -3.929, 15.966], [0.378, -1.771, 16.264], [0.163, -8.43, 17.215], [-4.166, -6.56, 17.301], [2.371, -10.34, 17.172], [-0.953, -5.928, 17.963], [-1.766, -2.165, 18.151], [-1.95, -9.076, 18.897], [-4.946, -1.688, 18.791], [0.295, -10.802, 18.983], [-2.993, -6.405, 19.835], [1.298, -4.514, 19.762], [1.256, -8.296, 19.86], [-1.844, -3.934, 20.592], [2.437, -11.322, 20.737], [-0.782, -6.963, 21.485], [-0.771, -10.673, 21.558], [-2.898, -8.846, 21.558], [0.279, -4.444, 22.36], [-4.074, -2.539, 22.371], [-3.842, -6.163, 22.497], [-0.801, -1.992, 23.23], [1.407, -9.362, 23.423], [-1.756, -5.007, 24.342], [-1.67, -8.754, 24.131], [0.324, -6.852, 23.957], [-2.946, -2.521, 24.813], [-4.882, -0.588, 25.048], [1.064, -3.915, 25.169]]}}], "run_times": ["structure search with the learned potential PET-MAD (196 atoms): 937 s on 16 vCPUs (AMD EPYC).", "r²SCAN relaxation in our DFT code (196 atoms): 539 s on 16 vCPUs (AMD EPYC).", "r²SCAN single point in our DFT code (196 atoms): 1,199 s on 16 vCPUs (AMD EPYC)."]}